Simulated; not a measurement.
{"formula": "Pd2TeSe3", "space_group": "C2/m", "property": "Bader charges", "method": {"name": "r²SCAN+rVV10, with Bader's analysis of the density", "program": "our DFT code", "known_error": "In our tests on over 100 crystals, our DFT code's and VASP's mean charges of an element differed by 0.01 e in the median, and by about 0.3 e at most, in perchlorates, where our DFT code's match a calculation with all the electrons."}, "notes": ["Sites are numbered by element in the order of the structure's list, and are given only where an element's atoms differ by 0.05 e or more.", "A Bader charge is not an oxidation state: in a salt it's usually smaller, and in an alloy it also counts how the atoms share the space.", "Our own script averages the atoms' charges, and gives any maximum of the density on a bond between two like atoms of a non-metal or metalloid to those atoms.", "Electrons between the atoms, as in an electride, count as an atom's unless the density has a maximum there.", "The values leave out spin–orbit coupling."], "values": {"mean_charges_e": {"Pd": 0.15, "Te": 0.31, "Se": -0.2}, "charges_of_unlike_sites_e": {"Pd1": 0.19, "Pd2": 0.11}, "mean_basin_volumes_Å3": {"Pd": 16.5, "Te": 25.2, "Se": 22.6}}, "structure": {"cell": {"a": 11.953, "b": 3.834, "c": 11.902, "beta": 112.47}, "sites": [["Pd", "4i", 0.1246, 0, 0.3771], ["Pd", "4i", 0.3702, 0, 0.1203], ["Te", "4i", 0.1154, 0, 0.7214], ["Se", "4i", 0.1416, 0, 0.0251], ["Se", "4i", 0.3554, 0, 0.4757], ["Se", "4i", 0.3994, 0, 0.7721]], "relaxed_in": "r²SCAN+rVV10", "starting_structure": "a calculated one from the Alexandria database"}, "ground_state": {"method": "r²SCAN+rVV10", "program": "our DFT code", "energy_above_hull_meV_per_atom": 8, "magnetic_order": "none"}, "run_times": {"this_property": ["Our DFT code, r²SCAN+rVV10 single point with Bader charges (12 atoms, 432 k-points): 25 s on 16 vCPUs (AMD EPYC)."]}}